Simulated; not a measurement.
{"step": "N2H4* + O* → NH2NH* + OH*", "covered_by": "O*, 10 in the cell, or 9.8 a nm²", "face": "Ru(0001)", "about": "Part of a network of reactions for the thermal atomic layer deposition of Ru on itself. The slab was cut from the crystal at rev-vdW-DF2's lattice (a = 2.711, c = 4.276 Å), and is 6.4 Å thick, with its lowest 50% of atoms held. In rev-vdW-DF2's tests of this slab with Cl, CO and an adatom, a finer k-mesh than the energies' moved an energy of adsorption by up to 0.01 eV (0.5%), a wider cell (where the site was the same) by 0.01 eV (0.6%), and more held layers by 0.07 eV (3.3%), where the percentages are of those energies' mean size.", "method": "Plane-wave PAW DFT in our DFT code. rev-vdW-DF2 made the structures and vibrations, from starts that learned potentials proposed, and r²SCAN+rVV10, optB88-vdW and RPBE are single points on those structures. optB88-vdW is close kin to rev-vdW-DF2, so their agreement shows little. RPBE has no dispersion, so it binds large fragments too weakly, to the slab and to each other. A star marks what is adsorbed. Energies are electronic, with no zero-point energy unless they say so. PET-MAD ran with D3 dispersion. The slab is Ru64, with its lowest 32 atoms held, in a cell of 1.02 nm² by 22.5 Å, with a dipole correction. Its k-mesh is 2×2 shifted for structures and 3×3 shifted for energies, which are extrapolated from a Gaussian smearing of 0.2 eV. Each energy had a search for lower electronic states. rev-vdW-DF2's also tested for a magnet, and the other methods have spin only where it found one. In a bond or a structure the slab's atoms are marked (s) and the layer's (l), and z is from the slab's highest atom under the layer alone. Atoms count as bonded within 1.22 times the sum of their covalent radii plus 0.1 Å, and hollows of different stacking aren't told apart. Wavenumbers are with the slab held still, so by the reduced mass the stretch of a bond to one of its atoms is too low, by up to about half where that atom is much the lighter. The layer is held still too, so the stretch of a heavy atom's bond to one of its light atoms can be several times too low. The layer's copies are spectators, and whatever the equation names is added to them. Every structure has that same count, which stay whole on the slab but are arranged anew, and its energy is taken against the layer alone, as its own search arranged it, which needn't be the lowest way. What is added can squeeze the spectators into the rest of a small cell, which can cost more than on a wide face at this coverage. Only a metal atom that is added, bare or in a complex, may bond to spectators, and not if one of its ligands is their like. Any other bond to one counts as another species, and so as another step. Whether such a layer would form, or last at a process's temperature, isn't tested here. Each reactant and product is at its lowest found, in a cell of its own with the whole layer.", "the_layer_alone_in_rev-vdW-DF2": {"copies_by_their_bonds": {"O to 3 Ru": 10}}, "search": "The learned potential PET-MAD began 18 scans and 40 guesses with the bonds half made, tried tops in 80 further arrangements of the spectators, and refined the lowest. DFT tried 3 of its lowest paths, and a lower one may exist. Moves between sites, of the spectators too, are taken to be faster than the step.", "known_errors": ["Against 15 barriers of small molecules on Ru, Rh, Ir and NiAl, derived from measurements (three are those of functionals that match molecular beams, one of them RPBE), the mean absolute error was 0.41 eV (46% of the mean size) in rev-vdW-DF2, 0.50 (55%) in r²SCAN+rVV10, 0.35 (39%) in optB88-vdW and 0.16 (18%) in RPBE. On average rev-vdW-DF2 put the 7 from the gas 0.56 eV (77%) too low, the 5 splittings on the surface 0.29 eV (31%) too low and the 3 recombinations 0.28 eV (22%) too high. In rev-vdW-DF2, 29 differences between them of over 0.2 eV (0.87 on average) were 58% off, and 86% had the right sign. So rev-vdW-DF2 missed our pass mark (0.2 eV and 25%, with differences under 50% off and 85% right in sign). RPBE met it. Trends between faces are barely tested. No measured case had a halogen, a precursor or a large ligand, or was on Mo or a silicide.", "That check is of clean faces. Among spectators only two values were checked, water's binding among O on Ru and CO's barrier to burning among O on Rh (with 0.44 of a layer, against the measured 0.5), and the mean absolute error was 0.18 eV (20% of the mean size) in rev-vdW-DF2, 0.33 (37%) in r²SCAN+rVV10, 0.18 (21%) in optB88-vdW and 0.27 (30%) in RPBE. These are too few for a pass.", "A lower arrangement may exist. A fragment that is no step's reactant has seldom had such a start.", "Of 161 random states and tops on covered faces, a search twice as long from another seed found one lower by over 0.1 eV for 29 (18%), by 1.12 eV at most, and only a higher one for 25. It found one for 1 of the 2 that had none.", "In 14 random cases with no spin in the narrower cells, VASP's r²SCAN+rVV10 gave the saddles' heights over their two ends within 0.008 eV of this program's on average (1.0% of their mean size), and 0.04 eV at worst."], "outcome": "The top is a saddle that was converged on DFT's forces, with a negative curvature along its mode. DFT relaxations from its two sides gave the structures before and after it. Those could stop at 0.05 eV/Å, so either may be a shelf and no true minimum.", "top_above_the_reactants_eV": {"covered": {"rev-vdW-DF2": 0.77, "r²SCAN+rVV10": 0.71, "optB88-vdW": 0.78, "RPBE": 0.93, "range": "0.22 eV, 28% of their mean size (0.07 eV without RPBE)"}, "clean": {"rev-vdW-DF2": 0.58, "r²SCAN+rVV10": 0.66, "optB88-vdW": 0.59, "RPBE": 0.56}}, "top_above_the_products_eV": {"covered": {"rev-vdW-DF2": 0.95, "r²SCAN+rVV10": 0.96, "optB88-vdW": 0.91, "RPBE": 1.0, "range": "0.09 eV, 9% of their mean size (0.05 eV without RPBE)"}, "clean": {"rev-vdW-DF2": 0.59, "r²SCAN+rVV10": 0.66, "optB88-vdW": 0.57, "RPBE": 0.5}}, "reaction_energy_eV": {"covered": {"rev-vdW-DF2": -0.18, "r²SCAN+rVV10": -0.24, "optB88-vdW": -0.13, "RPBE": -0.07, "range": "0.17 eV, 110% of their mean size (0.11 eV without RPBE)", "signs": "agree"}, "clean": {"rev-vdW-DF2": -0.01, "r²SCAN+rVV10": 0.0, "optB88-vdW": 0.01, "RPBE": 0.06}}, "rise_of_the_top_from_the_clean_face_eV": {"rev-vdW-DF2": 0.88, "r²SCAN+rVV10": 0.74, "optB88-vdW": 0.87, "RPBE": 1.14, "range": "0.40 eV, 44% of their mean size (0.14 eV without RPBE)", "signs": "agree"}, "rates": {"about": "By transition-state theory, at kT/h over the highest in free energy of the top and the two sides, with no tunnelling, diffusion or count of equivalent paths. Where two fragments meet, a constant is per site, and is to be multiplied by both coverages. The adsorbate's atoms vibrate harmonically on a rigid slab, with imaginary modes and those under 50 cm⁻¹ raised to that, which understates the entropy of what is loosely bound. They leave out the layer's own vibrations and the entropy of its arrangements.", "°C": [200, 300, 400], "forward": {"rev-vdW-DF2_zero_point_change_to_the_top_eV": -0.14, "rev-vdW-DF2_prefactor_over_the_top_at_300_°C_per_s": "3.2e+12", "log10_rate_constant_per_s": {"rev-vdW-DF2": [5.8, 6.9, 7.8], "r²SCAN+rVV10": [6.3, 7.4, 8.2], "optB88-vdW": [5.6, 6.8, 7.7], "RPBE": [4.0, 5.5, 6.6], "range": [2.3, 1.9, 1.6], "range_without_RPBE": [0.7, 0.6, 0.5]}}, "backward": {"rev-vdW-DF2_zero_point_change_to_the_top_eV": -0.07, "rev-vdW-DF2_prefactor_over_the_top_at_300_°C_per_s": "4.2e+12", "log10_rate_constant_per_s": {"rev-vdW-DF2": [3.3, 4.9, 6.0], "r²SCAN+rVV10": [3.2, 4.9, 6.0], "optB88-vdW": [3.7, 5.3, 6.3], "RPBE": [2.8, 4.5, 5.7], "range": [0.9, 0.8, 0.6], "range_without_RPBE": [0.5, 0.4, 0.3]}}}, "in_rev-vdW-DF2": {"apart": {"N2H4*": "N to 1 Ru (×2)", "O*": "O to 3 Ru", "NH2NH*": "N to 2 Ru; N to 1 Ru", "OH*": "O to 3 Ru"}, "along_the_path": {"before": {"eV_against_the_top_on_the_structures_mesh": -0.57, "parting_N1–H2_Å": 1.03, "forming_H2–O7_Å": 2.31, "bonded": "N to 1 Ru (×2); O to 3 Ru"}, "top": {"eV_against_the_top_on_the_structures_mesh": 0.0, "parting_N1–H2_Å": 1.39, "forming_H2–O7_Å": 1.14, "bonded": "N to 1 Ru (×2); O to 2 Ru"}, "after": {"eV_against_the_top_on_the_structures_mesh": -0.02, "parting_N1–H2_Å": 1.6, "forming_H2–O7_Å": 1.04, "bonded": "N to 1 Ru (×2); O to 2 Ru"}}, "at_the_top": {"bonds_to_the_slab_Å": {"N1–Ru(s)": [2.1], "N4–Ru(s)": [2.18], "O7–Ru(s)": [2.04, 2.06]}, "own_bonds_Å": {"N1–H3": 1.03, "N1–N4": 1.44, "N4–H5": 1.03, "N4–H6": 1.03, "H2–O7": 1.14}, "bader_charge_e": -0.53, "bader_charges_e": {"N1": -0.7, "H2": 0.56, "H3": 0.39, "N4": -0.67, "H5": 0.41, "H6": 0.41, "O7": -0.94}, "work_function_eV": {"the_layer_alone": 6.38, "with_it": 5.26}, "wavenumbers_cm-1": "596i 152 200 248 376 389 487 525 643 675 793 948 1104 1177 1330 1363 1456 1562 3261 3348 3364", "to_the_nearest_spectators_Å": ["N4–O(l) 2.58", "O7–O(l) 2.77", "O7–O(l) 2.82"], "structure_Å": "N1 0.00 0.00 1.91; H2 -1.03 0.94 1.93; H3 0.81 0.05 2.53; N4 -0.65 -1.28 2.03; H5 -1.55 -1.19 2.53; H6 -0.06 -1.98 2.51; O7 -1.92 1.49 1.50; Ru(s) 0.37 0.14 -0.16; Ru(s) -0.96 -2.08 0.03; Ru(s) -2.45 0.21 -0.02; Ru(s) -1.07 2.45 -0.09; O(l) -1.00 -3.69 1.18; O(l) -3.69 -0.64 1.33; O(l) 0.31 3.18 1.13"}}, "run_times": ["a search for a fragment's layers with the learned potential PET-MAD (82 atoms): 707 s on 16 vCPUs (AMD EPYC).", "anneals by molecular dynamics, and relaxations with a learned potential, and not DFT (74 atoms): 107 s on one shared H100.", "relaxations with a learned potential, and not DFT (74 atoms): 1 s on one shared H100.", "rev-vdW-DF2 relaxation of a slab in our DFT code, 5 runs (74 atoms): 36 to 148 s each on 16 vCPUs (AMD EPYC, Intel Xeon).", "rev-vdW-DF2 single point on a slab in our DFT code, with a search for lower electronic states, 3 runs (74 to 81 atoms): 18 to 358 s each on 16 vCPUs (AMD EPYC, Intel Xeon).", "a search for a fragment's poses with the learned potential PET-MAD (70 atoms): 143 s on 16 vCPUs (AMD EPYC).", "a search for a step's saddles with the learned potential PET-MAD, 2 runs (71 to 81 atoms): 791 to 971 s each on 16 vCPUs (AMD EPYC).", "a search for a fragment's poses among spectators with the learned potential PET-MAD (80 atoms): 326 s on 16 vCPUs (AMD EPYC).", "rev-vdW-DF2 search for a saddle and its ends in our DFT code, with the learned potential PET-MAD choosing the steps (81 atoms): 812 s on 16 vCPUs (Intel Xeon).", "r²SCAN+rVV10 single point on a slab in our DFT code, with a search for lower electronic states, 2 runs (74 to 81 atoms): 125 to 130 s each on 16 vCPUs (AMD EPYC).", "optB88-vdW single point on a slab in our DFT code, with a search for lower electronic states, 2 runs (74 to 81 atoms): 40 to 202 s each on 16 vCPUs (AMD EPYC, Intel Xeon).", "RPBE single point on a slab in our DFT code, with a search for lower electronic states, 2 runs (74 to 81 atoms): 33 to 62 s each on 16 vCPUs (AMD EPYC).", "rev-vdW-DF2 force constants of an adsorbate by finite differences in our DFT code, 2 runs (81 atoms): 280 to 815 s each on 16 vCPUs (AMD EPYC, Intel Xeon)."]}